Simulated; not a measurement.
{"formula": "V2WO8", "space_group": "Cm", "property": "point defect", "of": {"defect": "C on O's site", "site": ["O", "2a", 0.8981, 0, 0.112]}, "method": {"name": "r²SCAN supercell at one k-point, searched from several starting structures in PBEsol, corrected for its size, and set against HSE06's band edges", "program": "VASP 6.6.1, with our DFT code for the band edges and the permittivity, and pydefect 0.10.1 for the correction", "known_error": "Twenty-four acceptors' levels were 0.26 eV from measured ones on average, and mostly too deep; formation energies were 0.5 eV off for Schottky and Frenkel pairs, nearly all in halides, and a like calculation of neutral oxygen vacancies was 0.8 eV off."}, "notes": ["The remaining notes are on the crystal's structure and ground state.", "The gap in r²SCAN is typically 20 to 30% too narrow, by our tests."], "caution": "Some of these results are doubtful; see the notes after them.", "values": {"stable_charges": null, "transition_levels": null, "formation_energy_with_fermi_level_at_valence_band_top_eV": null, "formation_energy_with_fermi_level_in_mid_gap_eV": null}, "structure": {"cell": {"a": 18.967, "b": 3.665, "c": 4.107, "beta": 90.12}, "sites": [["V", "2a", 0, 0, 0], ["V", "2a", 0.3792, 0, 0.2066], ["W", "2a", 0.1899, 0, 0.0252], ["O", "2a", 0.0007, 0, 0.6158], ["O", "2a", 0.0908, 0, 0.0978], ["O", "2a", 0.1898, 0, 0.6052], ["O", "2a", 0.2884, 0, 0.1023], ["O", "2a", 0.3777, 0, 0.5907], ["O", "2a", 0.4806, 0, 0.0955], ["O", "2a", 0.6894, 0, 0.1147], ["O", "2a", 0.8981, 0, 0.112]], "relaxed_in": "r²SCAN", "starting_structure": "a calculated one from the Alexandria database"}, "ground_state": {"method": "r²SCAN", "program": "our DFT code", "energy_above_hull_meV_per_atom": 25, "magnetic_order": "none"}, "notes_on_the_results": {"notes": ["Charges from +4 to −2 were calculated, in a supercell of 99 atoms whose images lie 11.0 Å apart. There, at one mean-value k-point, away from Γ, VASP relaxed 27 defect structures with PBEsol, and then, with r²SCAN, the best at each charge that the defect held. A relaxation stops, often at its first step in the second functional, once it is predicted to gain under 4 meV more in the first or 8 meV in the second, and that gain is counted. One that runs out of steps may have up to 50 meV left. The size correction (after Kumagai and Oba) uses a static permittivity of 6 to 127 by axis. Of three sites it is on the one that is lowest at a charge of −2, by 3.27 and 3.32 eV in PBEsol. Its other charges were started only there, and on another site its levels may differ. Of the eight sites that O has, only three were calculated.", "The band edges are HSE06's, by our DFT code, 2.7 eV apart. Aligned by the mean electrostatic potential, HSE06's valence-band top lies 0.68 eV below r²SCAN's, and its conduction-band bottom 0.43 eV above r²SCAN's, whose gap is 1.55 eV with the supercell's settings. These values leave out spin–orbit coupling, which hardly changes the ground state's gap. Unless it is said below, a deep level stays put while those edges move, so its depth changes by that edge's shift.", "The defect's levels aren't settled, since at a charge of +4, +3, +1 and −1 a run didn't finish or didn't settle.", "The study goes on without counting those runs of the defect, so none of the numbers below is settled. That leaves no calculated state at a charge of +3 and −1, though one there may be stable. It may lie far lower, so any formation energy below may be far too high, and any charge beyond those that were calculated is a guess. As the Fermi level rises through the gap, the defect's charge goes from +4 to +3, then +2, then +1, then 0. (+4/+3) isn't settled: at a charge of +3, a state that holds its electron may be missing. Whatever that state's energy, the charges +4 and +2 cross 2.48 eV above the valence-band top and 0.19 eV below the conduction-band bottom. (+3/+2) isn't settled: at a charge of +3, a state that holds its electron may be missing. The charge of +2 may not be stable at all, since the state at a charge of +3 may lie lower. (+2/+1) isn't settled: at a charge of +1, a state that holds its electron may be missing. (+1/0) isn't settled: at a charge of +1, a state that holds its electron may be missing. It isn't known whether the defect can turn negative.", "At a charge of +2, it has 1 O at 1.21 Å and 1 V at 2.09 Å, where O had 3 V at 1.91 to 1.99 Å (of which 2 V are now 2.11 to 2.63 Å away), and lies 0.7 Å off the site, and one O atom has moved 1.2 Å towards the defect's site. At a charge of +4, it has 2 O at 1.27 Å, where O had 3 V at 1.91 to 1.99 Å (of which 3 V are now 2.62 to 2.80 Å away), and lies 1.7 Å off the site, and 2 O atoms have moved 0.7 Å off their sites.", "Formation energy, not settled: 0.56 eV with the Fermi level in mid-gap (−4.77 eV at the valence-band top and 5.45 eV or less at the conduction-band bottom), under the conditions of growth that favour the defect most, with chemical potentials, counted from the elements at 0 K, of −1.29 eV for C and −1.40 eV for O, in equilibrium with solid V₂O₅ from our own calculations, solid CO₂ from the Materials Project and solid V₆O₁₃ from the Materials Project. Where the energy is below zero, the defect would form until it had moved the Fermi level. These energies put the crystal 25 meV per atom above its competing phases of other formulas, which is within the functional's error, so it is taken as level with them, which narrows the chemical potentials' range or fixes them.", "At a charge of +4, +3, +1 and −1 at least one starting structure didn't settle, or rearranged the whole cell, and is left out. Not every starting structure settled in the search for a distortion that traps an electron at a charge of +2, so a lower state at a charge of +1 may have been missed.", "These further numbers aren't settled. By r²SCAN's own states, at +4, +2, +1, 0 and −2, the metastable (+1/0) lies 1.01 eV below the conduction-band bottom, and (+2/+1) lies 2.85 eV inside the conduction band. A level so far inside a band says little of the defect, since one of its two states is then far from the lowest at its charge. With a calculated band mass of 1.3 free-electron masses, a hydrogen-like model would bind the electron at a charge of +3 by roughly 0.22 eV.", "No charge more positive than +4 was calculated, though it may reach one, so a level may be missing, and the formation energy too high. Only the nearest neighbours are listed, so longer bonds may be left out."]}, "run_times": {"this_property": ["Our DFT code, r²SCAN single point (11 atoms, 60 k-points): 7 s on 4 vCPUs (AMD EPYC).", "Our DFT code, HSE06 single point with band energies (11 atoms, 64 k-points, bands at 5 k-points): 89 s on 16 vCPUs (AMD EPYC).", "Our DFT code, r²SCAN single point with band energies (11 atoms, 189 k-points, bands at 4 k-points): 16 s on 4 vCPUs (AMD EPYC).", "Our DFT code, r²SCAN DFPT Γ-point phonons, permittivity and Born charges with their ground state (11 atoms, 100 k-points, further k-points of its own for the field's response): 35 s on 16 vCPUs (AMD EPYC).", "Our DFT code, r²SCAN DFPT Γ-point phonons with their ground state (11 atoms, 432 k-points): 59 s on 16 vCPUs (AMD EPYC).", "pydefect, finite-size charge corrections, 21 runs: 2 to 5 s each on 4 vCPUs, summing to 54 s.", "Its runs, timed or not, include those on the perfect crystal, and any on an element, but not those behind its hull of competing phases."]}}